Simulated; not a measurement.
{"formula": "WMo3Te6Se2", "space_group": "P3m1", "property": "Bader charges", "method": {"name": "r²SCAN+rVV10, with Bader's analysis of the density", "program": "our DFT code", "known_error": "In our tests on over 100 crystals, our DFT code's and VASP's mean charges of an element differed by 0.01 e in the median, and by about 0.3 e at most, in perchlorates, where our DFT code's match a calculation with all the electrons."}, "notes": ["Sites are numbered by element in the order of the structure's list, and are given only where an element's atoms differ by 0.05 e or more.", "A Bader charge is not an oxidation state: in a salt it's usually smaller, and in an alloy it also counts how the atoms share the space.", "Our own script averages the atoms' charges, and gives any maximum of the density on a bond between two like atoms of a non-metal or metalloid to those atoms.", "The values leave out spin–orbit coupling.", "The remaining notes are on the crystal's structure and ground state.", "With spin–orbit coupling a gap in r²SCAN+rVV10 is usually too narrow, so it needn't be nearer the real one than the gap without."], "caution": "The crystal's structure or ground state is in some doubt; see the notes after the results.", "structure": {"cell": {"a": 3.479, "c": 27.849}, "sites": [["W", "1a", 0, 0, 0], ["Mo", "1a", 0, 0, 0.4858], ["Mo", "1b", "1/3", "2/3", 0.2429], ["Mo", "1b", "1/3", "2/3", 0.7428], ["Te", "1a", 0, 0, 0.6775], ["Te", "1a", 0, 0, 0.8081], ["Te", "1b", "1/3", "2/3", 0.0655], ["Te", "1b", "1/3", "2/3", 0.4205], ["Te", "1b", "1/3", "2/3", 0.5511], ["Te", "1b", "1/3", "2/3", 0.9345], ["Se", "1a", 0, 0, 0.1853], ["Se", "1a", 0, 0, 0.3005]], "relaxed_in": "r²SCAN+rVV10", "starting_structure": "a calculated one from the Alexandria database"}, "values": {"mean_charges_e": {"W": 0.71, "Mo": 0.81, "Te": -0.33, "Se": -0.57}, "charges_of_unlike_sites_e": {"Mo1": 0.65, "Mo2": 1.11, "Mo3": 0.65}, "mean_basin_volumes_Å3": {"W": 16.5, "Mo": 15.5, "Te": 29.5, "Se": 26.0}}, "ground_state": {"method": "r²SCAN+rVV10", "program": "our DFT code", "energy_above_hull_meV_per_atom": 44, "magnetic_order": "none"}, "notes_on_the_results": {"notes": ["The remaining notes are on the crystal's structure and ground state.", "In r²SCAN+rVV10, a gap as narrow as this crystal's is often half the real one, or less."]}, "run_times": {"this_property": ["Our DFT code, r²SCAN+rVV10 single point with Bader charges (12 atoms, 144 k-points): 57 s on 4 vCPUs (AMD EPYC)."]}}